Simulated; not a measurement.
{"formula": "YVRh2Bi2", "space_group": "Pmn2_1", "property": "refractive index and optical absorption", "method": {"name": "r²SCAN by independent particles, moved to HSE06's gap, without excitons, local fields, phonons or spin–orbit coupling", "program": "dft", "known_error": "In our tests on 54 crystals with direct gaps over 1.2 eV, it missed the refractive index measured below the gap by 3% on average, while Abbe numbers were about a quarter too high, and absorption near the edge was often only half the measured."}, "notes": ["If p, d or f levels of Bi form a band edge, spin–orbit coupling mixes them, which can brighten a weak or forbidden transition, though not one that parity forbids, and can shrink the spread between polarisations.", "The onsets share the error of HSE06's gap. In our tests on 13 compounds of Ru, Rh or Os without moments, to which it gave under 2.3 eV, HSE06's gap was always wider than the measured one, by 0.35 eV on average.", "The remaining notes are on the crystal's structure and ground state.", "Without spin–orbit coupling, the gap in r²SCAN of a compound of Pb, Bi or Po can be far wider than the real one, as it is in PbTe and Bi₂Te₃."], "values": {"refractive_index_at_long_wavelengths": 4.49, "electronic_permittivity": 20.2, "refractive_index_at_589_nm": 5.34, "refractive_index_at_589_nm_by_polarisation": {"along a": 5.44, "along b": 5.57, "along c": 5.01}, "birefringence_at_long_wavelengths": 0.043, "birefringence_at_589_nm": 0.559, "abbe_number": null, "onset_of_direct_absorption_at_1_per_μm_eV": 1.41, "onset_above_band_gap_eV": 0.5, "onset_of_direct_absorption_at_10_per_μm_eV": 1.57, "direct_absorption_at_589_nm_per_μm": 67, "efficiency_of_an_ideal_solar_cell_0.5_μm_thick_by_direct_absorption_percent": 19.9}, "structure": {"cell": {"a": 4.567, "b": 8.941, "c": 6.383}, "sites": [["Y", "2a", 0, 0.1263, 0], ["V", "2a", 0, 0.6172, 0.0364], ["Rh", "2a", 0, 0.3959, 0.2878], ["Rh", "2a", 0, 0.8378, 0.2334], ["Bi", "2a", 0, 0.1282, 0.496], ["Bi", "2a", 0, 0.6235, 0.5517]], "relaxed_in": "r²SCAN", "starting_structure": "a calculated one from the Open Quantum Materials Database"}, "ground_state": {"method": "r²SCAN", "program": "dft", "energy_above_hull_meV_per_atom": 87, "magnetic_order": "none"}, "notes_on_the_results": {"notes": ["Every transition is moved up by 0.42 eV, which makes the least direct gap 1.08 eV, as in HSE06. The band gap in HSE06 is 0.90 eV, and without phonons nothing is absorbed between the two.", "The transition across r²SCAN's least direct gap, at Γ, is forbidden or nearly so: its Kane energy 2|p|²/m is under 0.01 eV. The first transition at that point whose mean Kane energy is 1 eV or more lies 1.30 eV higher.", "Direct absorption that is under 1 per μm, but can still matter in a thick piece, begins at the least direct gap of 1.08 eV.", "Some polarisation reaches 1 per μm at 1.24 eV, and at 1.43 eV all of them do, a spread of 0.19 eV. By axis, it is first reached at 1.43 eV along a, 1.42 eV along b and 1.24 eV along c.", "Up to 8 eV, the mean ε₂, smoothed by 0.1 eV, has a peak of 33 at 2.0 eV.", "Light of 589 nm lies above the direct gap, so the index there is the real part of a complex one, which we haven't tested and which can change fast with the wavelength. The mean index doesn't rise from 656 nm to 486, where it is 6.49 and 4.03, so it has no Abbe number.", "Sunlight (AM1.5G) offers 52.1 mA/cm² above the band gap of 0.90 eV, of which a film 500 nm thick on a mirror, with no reflection at its front, absorbs 35.5 by direct transitions. With only the radiative loss of a perfect absorber with that gap, a film's efficiency would be 19.9%.", "Spin–orbit coupling, which is left out, narrows the band gap by 0.09 eV, but hardly changes the least direct one."]}, "run_times": {"this_property": ["HSE06 single point with band energies (12 atoms, 72 k-points, bands at 7 k-points): 48 s on 16 vCPUs (AMD EPYC).", "r²SCAN single point with independent-particle optics (12 atoms, 120 k-points, 60-point k-mesh for the optics, 178 bands, k·p interpolation between the k-points): 2.0 min on 4 vCPUs (AMD EPYC).", "r²SCAN single point with independent-particle optics (12 atoms, 120 k-points, 1 k-point for the optics, 58 empty bands): 80 s on 4 vCPUs (AMD EPYC).", "Together these used 26 vCPU-minutes."]}}